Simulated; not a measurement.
{"formula": "Ag3PdF6", "space_group": "P2_1/c", "property": "relaxed structure and formation energy", "method": {"name": "r²SCAN", "program": "dft", "known_error": "On oxides and halides in our tests, it missed measured formation enthalpies by 0.07 eV per atom and volumes by 1% on average. Its competing phases and elements may have used any of our builds. Put on one zero, their energies agreed within 0.13 meV per atom in nine of ten, but about one magnetic run in fifty ended in another state."}, "notes": ["The hull is built from a list of measured and predicted phases of these elements, in the same method. Most of those were relaxed by a learned potential and then loosely by DFT, which in a few left the potential's cell as it was.", "In our tests the cohesive energies of 22 transition metals missed by 0.4 eV per atom on average, and a compound carries its elements' errors in proportion.", "A label such as Ag1 counts that element's sites, in the structure's order.", "The formation energy is relative to fcc Ag, fcc Pd (ferromagnetic in r²SCAN, unlike the real metal; the moments lower that metal by about 10 meV per Pd atom) and F₂ molecules.", "Our list of phases has no other structure of this formula, so none was compared.", "r²SCAN can choose the wrong magnetic order, or give one to a crystal that really has none."], "caution": "Some of these results are doubtful; see the notes after them.", "values": {"formation_energy_eV_per_atom": -1.322, "energy_above_hull_meV_per_atom": 7, "cohesive_energy_eV_per_atom": 3.12, "band_gap_eV": 0.4, "gap_is_direct": false, "least_direct_gap_eV": 0.63, "density_g_per_cm3": 6.26, "volume_Å3_per_atom": 14.42, "magnetic_order": "ferromagnetic", "kind_of_order_is_decided_in_this_method": true, "net_moment_μB_per_formula_unit": 1.0, "dimensions_of_bonding": 3, "is_polar": false, "nearest_neighbours_Å": {"Pd–F": 1.98, "Ag–F": 2.32}, "neighbours": {"Ag1": "6 F (2 at 2.32, 2 at 2.38 and 2 at 2.44 Å) [AgF₆ octahedron, angles 79 to 101°]", "Ag2": "7 F at 2.34 to 2.75 Å [1 more F at 3.26 Å]", "Pd": "6 F (2 at 1.98, 2 at 1.99 and 2 at 2.19 Å) [PdF₆ octahedron, uneven bonds]", "F1": "1 Pd at 1.98 Å and 4 Ag at 2.38 to 2.75 Å", "F2": "1 Pd at 2.19 Å and 3 Ag (1 at 2.32, 1 at 2.34 and 1 at 2.52 Å)", "F3": "1 Pd at 1.99 Å and 3 Ag (1 at 2.44, 1 at 2.45 and 1 at 2.46 Å)"}, "shortest_distances_of_other_pairs_Å": {"Ag–Ag": 3.32, "Ag–Pd": 3.41}, "lowest_mixture_of_other_formulas": [{"formula": "Ag2PdF5", "space_group": "C2/c", "share_of_atoms": 0.8, "formation_energy_eV_per_atom": -1.372, "structure_is_from": "Alexandria"}, {"formula": "AgF", "space_group": "P6_3/mmc", "share_of_atoms": 0.2, "formation_energy_eV_per_atom": -1.159, "structure_is_from": "our own calculations"}], "energy_above_that_mixture_meV_per_atom": 7}, "structure": {"cell": {"a": 5.717, "b": 6.164, "c": 9.746, "beta": 122.86}, "sites": [["Ag", "2a", 0, 0, 0], ["Ag", "4e", 0.214, 0.0645, 0.7463], ["Pd", "2d", 0.5, 0, 0.5], ["F", "4e", 0.1779, 0.1734, 0.4615], ["F", "4e", 0.227, 0.7155, 0.412], ["F", "4e", 0.4027, 0.0669, 0.275]], "relaxed_in": "r²SCAN", "before_relaxation": {"source": "a calculated one from the Alexandria database", "space_group": "P2_1/c", "cell": {"a": 5.883, "b": 6.142, "c": 10.167, "beta": 123.2}, "sites": [["Ag", "2a", 0, 0, 0], ["Ag", "4e", 0.2168, 0.059, 0.7429], ["Pd", "2d", 0.5, 0, 0.5], ["F", "4e", 0.1771, 0.1787, 0.4571], ["F", "4e", 0.2223, 0.7124, 0.4124], ["F", "4e", 0.4062, 0.0643, 0.2794]]}}, "notes_on_the_results": {"notes": ["DFT reaches this structure both by itself and after a learned potential has taken the relaxation's first steps. No distortion of lower symmetry was looked for, except any that an order of spins or orbitals brings, so the crystal may be unstable against one.", "Through its 6 F, Ag1 shares faces with 2 Ag, edges with 2 Ag, and corners with 4 Ag (Ag–F–Ag 102 to 110°) and 6 Pd. Through its 7 F, Ag2 shares a face with 1 Ag, edges with 4 Ag and 3 Pd, and corners with 6 Ag and 1 Pd. Through its 6 F, Pd shares edges with 6 Ag, and corners with 8 Ag.", "The AgF in the mixture lies 20 meV per atom below a measured form, which is in space group Fm-3m (COD 9008598).", "The band gap is indirect, from Γ to the zone-boundary point k = (0.5, 0, 0). Both edges of the gap belong to the majority spin. The least direct gap within one spin lies at Γ. Here k is in the reciprocal axes of the conventional cell.", "Without a U, the gap in r²SCAN of a compound with moments on an open d shell can be several times too narrow."]}, "run_times": {"relaxation_and_ground_state": ["The learned potential PET-MAD, first guess at the structure, which DFT may not use (20 atoms): 17 s on 4 vCPUs (Intel Xeon).", "r²SCAN single point, 3 runs (20 atoms): from 16 s (72 k-points, light settings) to 28 s (36 k-points, spin-polarised) on 4 vCPUs (AMD EPYC), summing to 72 s.", "r²SCAN single point, 19 runs (spin-polarised): from 9 s (20 atoms, 72 k-points, light settings) to 95 s (80 atoms, 24 k-points, light settings) on 16 vCPUs (AMD EPYC), summing to 8.9 min.", "r²SCAN relaxation, 2 runs (20 atoms, spin-polarised): 27 s (36 k-points, 8 steps) and 34 s (72 k-points, 9 steps) on 16 vCPUs (AMD EPYC).", "r²SCAN single point with band energies, 2 runs (20 atoms, 140 k-points, spin-polarised): 23 s (bands at 35 k-points) and 46 s (bands at 161 k-points) on 16 vCPUs (AMD EPYC).", "Together these used 3.1 vCPU-hours."]}}